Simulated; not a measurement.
{"formula": "Ca6Cu2Ag", "space_group": "Immm", "property": "Bader charges", "method": {"name": "r²SCAN, with Bader's analysis of the density", "program": "our DFT code", "known_error": "In our tests on over 100 crystals, our DFT code's and VASP's mean charges of an element differed by 0.01 e in the median, and by about 0.3 e at most, in perchlorates, where our DFT code's match a calculation with all the electrons."}, "notes": ["Sites are numbered by element in the order of the structure's list, and are given only where an element's atoms differ by 0.05 e or more.", "A Bader charge is not an oxidation state: in a salt it's usually smaller, and in an alloy it also counts how the atoms share the space.", "Our own script averages the atoms' charges, and gives any maximum of the density on a bond between two like atoms of a non-metal or metalloid to those atoms.", "Electrons between the atoms, as in an electride, count as an atom's unless the density has a maximum there."], "caution": "Some of these results are doubtful; see the notes after them.", "structure": {"cell": {"a": 9.819, "b": 10.069, "c": 10.74}, "sites": [["Ca", "8l", 0, 0.3038, 0.2321], ["Ca", "8m", 0.1979, 0, 0.1753], ["Ca", "8n", 0.2842, 0.318, 0], ["Cu", "4g", 0, 0.1245, 0], ["Cu", "4i", 0, 0, 0.3872], ["Ag", "2b", 0, 0.5, 0.5], ["Ag", "2d", 0.5, 0, 0.5]], "relaxed_in": "r²SCAN", "starting_structure": "a calculated one from the Alexandria database"}, "values": {"mean_charges_e": {"Ca": null, "Cu": -1.83, "Ag": -2.29}, "charges_of_unlike_sites_e": {"Cu1": -1.78, "Cu2": -1.89, "Ag1": -2.32, "Ag2": -2.25}, "mean_basin_volumes_Å3": {"Ca": 19.6, "Cu": 38.4, "Ag": 56.1}, "electrons_outside_the_atoms_per_formula_unit": null}, "ground_state": {"method": "r²SCAN", "program": "our DFT code", "energy_above_hull_meV_per_atom": 44, "magnetic_order": "none"}, "notes_on_the_results": {"notes": ["The density has maxima away from the nuclei, whose 0.90 electrons per formula unit belong to no atom.", "Some are so faint that a small change of the density could remove them. Ca has +1.14 e with them and about +0.99 without, so its charge is not settled.", "The basins leave out 6% of the cell, where the density is under 0.001 electrons per bohr³ or belongs to no atom."]}, "run_times": {"this_property": ["Our DFT code, r²SCAN single point with Bader charges (18 atoms, 192 k-points): 39 s on 16 vCPUs (Intel Xeon)."]}}